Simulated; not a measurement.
{"film": "amorphous In–Zn oxide (In:Zn = 1:1)", "defect": "one H in an oxygen vacancy", "series": "Single H atoms in oxygen vacancies in amorphous In–Zn oxide (In:Zn = 1:1), from site to site", "method": "Plane-wave PAW DFT in our DFT code, at the one k-point (¼, ¼, ¼) and at the film's own fixed lattice. r²SCAN found the structures, with the middle of a smooth cutoff at 330 eV in the searches and then at 540 eV. HSE06, DD-PBE0 and HISS are single points at those structures, at 510 eV. DD-PBE0 has 1/ε∞ = 0.248 of exact exchange, by the film's calculated ε∞, and HISS is a double range-separated hybrid. An even number of electrons was relaxed without spin, and then tested for a lower magnetic state in r²SCAN, but in the hybrids only at saddles with a narrow gap. \"HSE06, relaxed\" is no single point, but has each structure converged again in HSE06. At each charge DFT relaxed starting structures about the site, and for a full shell that stayed there a learned potential proposed more. The lowest form at the site was taken, which needn't be the lowest in the cell. Where hops were searched, it then settled, step by step, into any lower minimum that it reaches with its electrons kept, either over less than 0.2 eV or, if that minimum is no hop away, by a way no higher than its lowest hop. Values are for the settled form unless they say otherwise. Only forms with the H on metal were searched, and a hydroxyl beside trapped electrons may lie lower. Further electrons count as the defect's if a metal within 4.2 Å of the H has a good share of them, so their trap may be a new bond beside it. Some starts at −1 moved metals or an O by 1 to 3 Å to make room for one, and how fast such a form arises is unknown. The learned potential followed up only the first round of those starts, and only where that gave a new or lower form. A formation energy has the Fermi level at the conduction edge, counts O from ½O₂ and H from ½H₂ at rest, and has Kumagai and Oba's correction for a charge's images. A level (q/q′) is the Fermi level at which those charges tie. Levels are counted from the same method's conduction edge in the perfect cell, with its atoms at rest, so a negative one is in the gap and a positive one in the band. That edge is at Γ, from a 2×2×2 mesh. Electrons that spread over more than a quarter of the atoms are the band's, and give no value. Atoms' shares and charges, lengths and harmonic wavenumbers are r²SCAN's. A free energy adds the ideal gas and three modes for each atom that comes or goes, and no other change in the film's vibrations or edges. To see whether the glass itself had relaxed, each full shell's form was undone, with any missing O put back in the best of up to 25 holes. A form one hop away wasn't, and may include such a gain. It's the end of one of the lowest few hops, and others may end lower. In, Ga and Zn count as bonded to O within 2.65, 2.35 and 2.5 Å, and to H within 2.45, 2.2 and 2.25. A bond to O is broken or made if it passes that by 0.15 Å on both sides. Coordinates are in Å from the O, the vacant site, the H or the middle of two H.", "film's_making": "The film is modelled by 7 cubic, periodic and stoichiometric cells of 162 atoms, with no surface and no hydrogen of their own. A learned potential cooled each from a melt, at 10 K/ps from 1,900 to 700 K, at no pressure. 5 more of this film's cells were dropped for beginning to crystallise. r²SCAN relaxed the cells to zero pressure, though a cube keeps a shear stress of about 1 GPa, and aged them: it put a vacancy (neutral, and +2) or a proton at each O, or a hydride beside each metal atom, relaxed, undid that and relaxed again, and kept any form that was over 0.04 eV lower with no O–O or metal–metal bond. A wider search can still find lower ones. A sputtered or ALD film isn't made so, and its structure may differ.", "known_errors": "At 34 sites r²SCAN's search was repeated with twice the effort and another seed. Of their 60 forms, 49 kept their energy within 0.05 eV. Seven came out lower, by up to 0.4 eV (about 30% of r²SCAN's gap), and four higher, by up to 0.75. Forms in five compositions were relaxed again in cells eight times as large, in r²SCAN at the lower cutoff and with no new search. Some bare vacancies then gave their electrons to the band, and fell by 0.4 to 1.5 eV (30% of r²SCAN's gap or more), so the small cell can hold forms that a film wouldn't. They were all three neutral ones whose filled level lay within 0.3 eV of the conduction edge, three of 13 from there to 0.7, and seven of nine at +1 within 0.6, but none of 13 deeper forms. With electrons kept at the defect, 39 levels moved by 0.05 eV (root mean square; 4% of that gap), and 81 formation energies by 0.06, but 20 others, in which more than five atoms move over 0.5 Å, by 0.18 (15%). At the same structures, 16 r²SCAN levels differed in VASP by 0.04 eV, and 40 formation energies by 0.07 (root mean squares; 3 and 5% of the gap). From each method's conduction edge, 29 levels lay on average 0.57 eV higher in r²SCAN than in the RPA with G₀W₀'s edge, and 0.40 higher in HSE06 (19 and 14% of G₀W₀'s gap). DD-PBE0's and HISS's differed from the RPA's by 2 and 5% of it (root mean squares), though their gaps are 17% wider. Those tests were made before starts that rearrange the film were added at −1. With about twice the starts, that form's energy then stayed within 0.05 eV at 11 of 16 sites, fell at two, by up to 0.7 eV (about half of r²SCAN's gap), and rose at three, by up to 0.5. In cells eight times as large, 20 forms with two electrons trapped beside one H were relaxed again too. Five of the nine whose filled level lay over r²SCAN's conduction edge or within 0.3 eV of it gave them to the band, but none of 11 deeper ones. With their electrons kept, their levels moved by 0.05 eV (root mean square; 3% of r²SCAN's gap). ", "lab_check": "We found no measured thermodynamic level or formation energy of this defect in an amorphous film, so those and their trends with composition are unchecked. In crystalline ZnO, r²SCAN makes H on an O site a shallow donor, as is observed. Five of hydrogen's harmonic wavenumbers in crystalline ZnO and In₂O₃ were 5.3% from measured ones in r²SCAN (root mean square, with the stretches' anharmonicity taken out), which just misses our bar of 5%. This defect's two were 8% low and 5% high. HSE06's gap of amorphous InGaZnO₄ is 21% under measured ones, and DD-PBE0's and HISS's are 8 to 9% over.", "cell": {"atoms": "In36 Zn36 O90", "side_Å": 12.79, "film's_density_g/cm³": 6.32}, "site": "cell 5, site 127 (InZn2), an O that was chosen at random, apart from its cell's others", "that_O_in_the_perfect_film": {"its_metals_(and_how_many_O_each_has)": "Zn at 1.84 Å (4 O), Zn at 1.90 Å (4 O), In at 2.09 Å (5 O)", "Bader_charge_e": -1.26, "electron's_potential_energy_over_the_mean_at_O_eV": 0.63, "atoms_within_3.5_Å_xyz": "O 0.00 0.00 0.00; Zn -0.78 1.29 -1.06; Zn 0.49 -1.44 -1.13; In 0.97 0.61 1.75; O 2.20 -1.99 -0.13; O 0.82 -1.41 2.49; O 0.66 2.76 -1.04; O -0.46 -3.00 -0.23; O -0.13 2.30 2.14; O -2.46 -1.37 1.53; O 2.87 1.21 0.88; O -0.65 1.25 -3.03; Zn 3.42 -0.60 0.40"}, "cell's_gap_eV": {"r²SCAN": 0.99, "HSE06": 2.07, "DD-PBE0": 2.74, "HISS": 2.95, "HSE06, relaxed": 2.12}, "calculated_static_permittivity_in_the_correction": 14.6, "charges": [{"charge": "+1", "starting_structures": "28", "hydrogen_is": "H on metal", "hydrogen": [{"nearest_O_Å": 2.828, "its_metals": "Zn at 1.60 Å (3 O), Zn at 1.71 Å (3 O)", "Bader_charge_e": -0.4}], "from_the_chosen_site_Å": 0.48, "film's_change": {"furthest_move": "Zn by 0.79 Å", "move_over_0.5_Å": "1 Zn and 1 In", "bonds_broken": "1 In–O and 1 Zn–O", "bonds_made": "1 In–O and 1 Zn–O"}, "atoms_within_3.5_Å_xyz": "H 0.00 0.00 0.00; Zn -0.35 1.33 -0.82; Zn 0.74 -1.28 -0.85; O -0.14 -2.82 0.05; In 1.47 0.81 2.37; O 0.81 -1.11 2.57; O 2.45 -1.69 0.16; O -2.17 -1.18 1.73; O 1.04 2.80 -0.71; O -0.28 1.39 -2.77; O -2.10 2.34 -0.90; O 0.90 -1.59 -2.72; O 0.22 2.41 2.50", "H's_wavenumbers_cm⁻¹": [1648, 1027, 460], "formation_energy_eV": {"r²SCAN": 1.92, "HSE06": 1.9, "DD-PBE0": 2.2, "HISS": 2.53, "HSE06, relaxed": 1.95}, "of_which_the_images'_correction_in_r²SCAN_eV": 0.09, "to_add_for_a_free_energy_eV": {"for its O, against 0.2 bar of O₂": {"100 °C": -0.39}, "for its H, against 0.05 bar of H₂": {"100 °C": 0.31}, "note": "Those two gases can't be in equilibrium together. In H₂, water sets a far lower potential for O, which wasn't calculated."}}, {"charge": "0", "starting_structures": "5, of which 4 gave electrons to the conduction band", "hydrogen_is": "H on metal", "hydrogen": [{"nearest_O_Å": 2.774, "its_metals": "Zn at 1.61 Å (3 O), Zn at 1.66 Å (2 O)", "Bader_charge_e": -0.37}], "trapped_electrons": {"of_the_highest_filled_level": "Zn with 2 O has 32% (and gains 0.51 e), Zn with 3 O has 7% (and gains 0.12 e), Zn with 2 O has 7% (and gains 0.22 e)", "closest_of_those_metals": "Zn–Zn at 2.69 Å, against 2.97 in the perfect film"}, "from_the_chosen_site_Å": 0.57, "film's_change": {"furthest_move": "O by 2.39 Å", "move_over_0.5_Å": "6 O, 4 Zn and 1 In", "bonds_broken": "9 Zn–O", "bonds_made": "7 Zn–O"}, "trapped_electrons'_Kohn–Sham_level_eV": {"r²SCAN": -0.58, "HSE06": -1.2, "DD-PBE0": -1.85, "HISS": -1.84, "HSE06, relaxed": -1.17}, "formation_energy_eV": {"r²SCAN": 4.94, "HSE06": 4.83, "DD-PBE0": 4.83, "HISS": 5.06, "HSE06, relaxed": 4.83}}, {"charge": "−1", "starting_structures": "66, of which 50 gave electrons to the conduction band and 2 trapped their charge elsewhere in the film", "hydrogen_is": "H on metal", "hydrogen": [{"nearest_O_Å": 2.785, "its_metals": "Zn at 1.58 Å (3 O), Zn at 1.88 Å (2 O)", "Bader_charge_e": -0.4}], "trapped_electrons": {"of_the_highest_filled_level": "In with 5 O has 19% (and gains 0.53 e), Zn with 2 O has 18% (and gains 0.49 e)", "closest_of_those_metals": "In–Zn at 2.79 Å, against 4.70 in the perfect film"}, "from_the_chosen_site_Å": 0.61, "film's_change": {"furthest_move": "Zn by 1.48 Å", "move_over_0.5_Å": "2 Zn and 1 In", "bonds_broken": "1 In–O and 2 Zn–O", "bonds_made": "2 In–O and 1 Zn–O"}, "atoms_within_3.5_Å_xyz": "H 0.00 0.00 0.00; Zn -0.28 1.37 -0.73; Zn -0.52 -1.34 -1.21; O -0.19 -2.77 0.14; O 0.84 -1.03 2.65; In 1.53 0.86 2.42; O -2.17 -1.14 1.85; O -0.21 1.47 -2.70; O 1.09 2.87 -0.61; O 0.79 -1.56 -2.63; O -2.03 2.42 -0.82; O 2.89 -1.85 0.57; In 1.33 -2.76 1.67", "H's_wavenumbers_cm⁻¹": [1690, 751, 475], "trapped_electrons'_Kohn–Sham_level_eV": {"r²SCAN": 0.3, "HSE06": -0.08, "DD-PBE0": -0.69, "HISS": -0.44, "HSE06, relaxed": -0.34}, "formation_energy_eV": {"r²SCAN": 4.19, "HSE06": 3.91, "DD-PBE0": 3.64, "HISS": 4.02, "HSE06, relaxed": 3.82}, "of_which_the_images'_correction_in_r²SCAN_eV": 0.08, "to_add_for_a_free_energy_eV": {"for its O, against 0.2 bar of O₂": {"100 °C": -0.39}, "for its H, against 0.05 bar of H₂": {"100 °C": 0.29}, "note": "Those two gases can't be in equilibrium together. In H₂, water sets a far lower potential for O, which wasn't calculated."}}], "level_(+1/−1)_from_the_conduction_edge_eV": {"r²SCAN": 1.13, "HSE06": 1.01, "DD-PBE0": 0.72, "HISS": 0.74, "HSE06, relaxed": 0.93}, "stable_charge_at_the_conduction_edge,_before_any_hop": {"r²SCAN": "+1", "HSE06": "+1", "DD-PBE0": "+1", "HISS": "+1", "HSE06, relaxed": "+1"}, "those_methods_agree_on_it": true, "formation_energy_of_this_site's_vacancy_with_no_H,_before_any_settling_elsewhere,_by_charge_eV": {"+2": {"r²SCAN": 2.46, "HSE06": 2.47, "DD-PBE0": 3.08, "HISS": 3.53, "HSE06, relaxed": 2.56}, "0": {"r²SCAN": 3.0, "HSE06": 2.85, "DD-PBE0": 2.86, "HISS": 3.34, "HSE06, relaxed": 2.87}}, "energy_of_filling_it_from_H₂,_for_each_H,_with_electrons_at_the_conduction_edge_eV": {"from charge 0 to +1": {"r²SCAN": -1.08, "HSE06": -0.96, "DD-PBE0": -0.66, "HISS": -0.81, "HSE06, relaxed": -0.92}, "from charge +2 to +1": {"r²SCAN": -0.54, "HSE06": -0.57, "DD-PBE0": -0.88, "HISS": -1.0, "HSE06, relaxed": -0.61}}, "notes": ["At charge 0, in r²SCAN, the highest filled level lies over the conduction edge or within 0.6 eV of it, so in a larger cell the band may take its electrons.", "At charge 0, the form given is a separate and much higher structure, and not the lowest charge's form with one electron fewer, so no level is taken from it.", "At charge −1, in r²SCAN and HSE06, the highest filled level lies over the conduction edge or within 0.3 eV of it, so in a larger cell the band may take its electrons."], "note_on_the_runs": "A run of rough relaxations has up to four, with the time of all and the steps of the longest.", "run_times": ["rough r²SCAN relaxations of a search, in our DFT code, 13 runs (162 atoms): 44 to 384 s each on 8 vCPUs (AMD EPYC).", "relaxations with a learned potential, and not DFT, 2 runs (162 atoms): 4 to 5 s each on one shared H100.", "rough r²SCAN relaxations of a search, in our DFT code, 21 runs (162 atoms): 193 to 3,562 s each on 4 vCPUs (AMD EPYC, Intel Xeon).", "r²SCAN relaxation and single point, in our DFT code, 3 runs (162 atoms): 228 to 977 s each on 8 vCPUs (AMD EPYC, Intel Xeon).", "single points in HSE06, DD-PBE0, HISS, with the search for lower states, in our DFT code, 2 runs (162 atoms): 35 to 38 s each on one H200.", "HSE06 relaxation and single point, in our DFT code, 2 runs (162 atoms): 20 to 26 s each on one H200.", "r²SCAN force constants by finite differences, in our DFT code, 3 runs (162 atoms): 225 to 358 s each on 8 vCPUs (AMD EPYC, Intel Xeon).", "single points in HSE06, DD-PBE0, HISS, with the search for lower states, in our DFT code, 2 runs (162 atoms): 57 to 109 s each on one H100.", "HSE06 relaxation and single point, in our DFT code, 2 runs (162 atoms): 26 to 54 s each on one H100.", "the molecule O₂ in each method, in our DFT code (2 atoms): 44 s on one H200.", "the molecule H₂ in each method, in our DFT code (2 atoms): 56 s on one H200.", "r²SCAN relaxation and single point, in our DFT code (162 atoms): 14 s on one H200.", "single points in r²SCAN, HSE06, DD-PBE0, HISS, with the search for lower states, in our DFT code (162 atoms): 119 s on one H200.", "single points in HSE06, with the search for lower states, in our DFT code (162 atoms): 34 s on one H200."]}